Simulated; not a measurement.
{"formula": "RbBBr4", "space_group": "Cmcm", "property": "effective masses", "method": {"name": "r²SCAN+rVV10 without spin–orbit coupling or phonons, as the bare bands' conductivity masses, averaged over each edge's carriers at 300 K", "program": "The DFT code and BoltzTraP2 26.3.1", "known_error": "We have no test on bands as narrow as its holes', whose masses depend strongly on the functional, and whose real carriers often hop as small polarons, while in our tests the electrons' masses of 12 semiconductors were 8% off HSE06's."}, "notes": ["A carrier's mass is the harmonic mean over directions.", "The distance to the next band is the least at one k-point, among the states within 0.1 eV of the edge.", "Coordinates of k are in the reciprocal axes of the conventional cell.", "The remaining notes are on the crystal's structure and ground state.", "The gap of a halide in r²SCAN+rVV10 is typically 25 to 35% too narrow, by our tests."], "caution": "The crystal's structure or ground state is in some doubt; see the notes after the results.", "structure": {"cell": {"a": 7.003, "b": 11.83, "c": 9.542}, "sites": [["Rb", "4c", 0, 0.1609, 0.25], ["B", "4c", 0, 0.8061, 0.25], ["Br", "8f", 0, 0.2961, 0.5801], ["Br", "8g", 0.2348, 0.9069, 0.25]], "relaxed_in": "r²SCAN+rVV10", "starting_structure": "a calculated one from the Alexandria database"}, "values": {"electron_mass_mₑ": 0.77, "electron_masses_by_direction_mₑ": {"along a": 0.41, "along c": 1.1, "along b": 1.9}, "electron_density_of_states_mass_mₑ": 0.8, "effective_density_of_conduction_states_at_300_K_per_cm3": 1.8e+19, "conduction_bottom_at": "Γ", "distance_to_the_next_conduction_band_eV": 0.34, "hole_mass_mₑ": 6.5, "hole_masses_by_direction_mₑ": {"along a": 5.0, "along b": 6.7, "along c": 9.1}, "hole_density_of_states_mass_mₑ": 9.4, "effective_density_of_valence_states_at_300_K_per_cm3": 7.2e+20, "valence_top_at": "zone-boundary point k = (0, 1, 0)", "distance_to_the_next_valence_band_eV": 0.0}, "ground_state": {"method": "r²SCAN+rVV10", "program": "dft", "energy_above_hull_meV_per_atom": 14, "magnetic_order": "none"}, "notes_on_the_results": {"notes": ["The remaining notes are on the crystal's structure and ground state.", "The crystal's relaxation began in space group P2_1/m with 12 atoms in the primitive cell, and ended within 0.03 Å of the higher symmetry of space group Cmcm.", "The crystal lies 14 meV per atom above another structure of this formula, one built by analogy with a form of RbBCl₄, in space group Pnma."]}, "run_times": {"this_property": ["r²SCAN+rVV10 single point with band energies, 5 runs (12 atoms, 24 k-points): from 11 s (bands at 50 k-points) to 54 s (bands at 320 k-points) on 16 vCPUs (Intel Xeon), summing to 2.2 min.", "r²SCAN+rVV10 single point with band energies (12 atoms, 24 k-points, bands at 1 k-point): 9 s on 4 vCPUs (Intel Xeon).", "BoltzTraP2, band interpolation and Boltzmann transport (12 atoms, 10 bands, 556 irreducible k-points): 9 s on 4 vCPUs (AMD EPYC).", "Together these used 37 vCPU-minutes."]}}